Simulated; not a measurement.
{"series": "N on the O site in a stack of amorphous Al₂O₃ on amorphous In₃GaZn₂O₈, by its depth at interface 1, amorphous In₃GaZn₂O₈ under amorphous Al₂O₃", "what_changes": "its depth, and with it the local bonds and strain, and the potential of any built-in field, which in a glass is an accident of this small cell", "about": "These values are gathered from the members' own records, and the series may have further members that aren't given here. A pair of members is compared in the methods that have both. The methods disagree on it if two put it in opposite orders, each by more than any stated margin, and it's otherwise too close to tell if one is within that margin. Signs are counted likewise. A percentage is null where the mean size is within the margin. Agreement between methods doesn't show that they're right.", "quantities": [{"quantity": "the level +5/+4, in eV over the valence edge of amorphous In₃GaZn₂O₈", "methods_and_checks": ["Plane-wave PAW DFT, with waves that fade out about a cutoff of 510 eV and end at 561, the one k-point (¼, ¼, ¼) and 0.01 eV of Gaussian smearing. The meta-GGA r²SCAN and the screened hybrid HSE06 each relaxed all the atoms, at a fixed lattice. Each cell is a periodic stack of 200 to 350 atoms or so, and a charge's images are corrected for in a model of layered dielectrics. Each charge has the lowest form that a search found near that site with the charge kept at the defect. Where a level lies outside the stack's gap, one of its charges is only metastable, and may lie several eV over a form that gives its carrier to the bands. A layer's band edges are calculated apart, in the same functional on a k-mesh, and lined up by the potential at its inner atoms. They are the bulk material's, and lack a thin layer's confinement, though a monolayer's are those of the lone sheet. A crystal's have r²SCAN's shift from spin–orbit coupling, which nothing else has, and a glass's lie in the tails of its bands. Against 10 measured levels of dangling bonds at Si and SiC under SiO₂, HSE06 was 0.58 eV off on average (28% of the gap). That failed our check, as it did no better between like cases than predicting no change. On Si its +1/0 levels were on average 0.31 eV too low (28%), and its 0/−1 levels 0.13 eV too high (12%). Against 46 measured levels of main-group defects in bulk crystals, placed in the middle of such stacks' channels, HSE06 gave a value for 43, and was 0.13 eV off on average (7% of the gap). That missed our marks, but beat predicting no change between like cases. Against 24 measured levels of transition metals placed likewise, HSE06 was 0.18 eV off on average (13% of the gap). That passed our check. Against 9 measured levels in insulators, which are less surely assigned, HSE06 gave a value for 7, and was 0.54 eV off on average (8% of the insulator's calculated gap), mostly too low. That missed our marks, but beat predicting no change between like cases. Against 36 measured valence offsets at insulators, HSE06 was 0.73 eV off on average (36% of their size), mostly too low. That missed our marks, but beat predicting no change between like cases. HSE06's isotropic hyperfine couplings were a median of 22% from 9 measured ones. That missed our marks, but beat predicting no change between like cases."], "members": [{"member": "6.9 Å into the amorphous In₃GaZn₂O₈ from interface 1, amorphous In₃GaZn₂O₈ under amorphous Al₂O₃ (at O248, which was bonded to two Zn, one Ga and one In)", "note": "In HSE06 these two charges are never the lowest together. In HSE06 these atoms have left their sites in the clean stack, by up to 3.3 Å: in charge +5 and +4, N271, O64, O203 and O265; in charge +3 and +2, O64, O203 and O265; in charge +1, O203 and O265. The energies and levels of such a charge include that rearrangement. In charge +3, +2 and +1 the atoms ended in different forms in HSE06 and r²SCAN, so part of their difference is one of structure. In HSE06's charge +5, +4, +3, +2 and +1 the stack has rebonded well beyond the defect, and an atom over 5 Å away has moved by over 1 Å. Its energy and levels include that rearrangement. In HSE06's charge +5, +4, +3, +2 and +1 the atoms that have moved or rebonded reach nearly or right across the cell, so that form may need its own periodic images. A cell of twice the area gave no check of it."}, {"member": "2.4 Å into the amorphous In₃GaZn₂O₈ from interface 1, amorphous In₃GaZn₂O₈ under amorphous Al₂O₃ (at O253, which was bonded to two Ga and one Zn)", "note": "In HSE06 these two charges are never the lowest together. In HSE06 these atoms have left their sites in the clean stack, by up to 3.7 Å: in charge +5, N271, Zn53, O83 and O204; in charge +4, N271, Zn53 and O204; in charge +3, O204; in charge +2, Zn53; in charge +1, O83. The energies and levels of such a charge include that rearrangement. In charge +4 the atoms ended in different forms in HSE06 and r²SCAN, so part of their difference is one of structure. A cell of twice the area moves HSE06's energy of charge +4 by +0.27 eV and +3 by +0.25 eV, so the values aren't converged to better than that. In HSE06's charge +5 the atoms that have moved or rebonded reach nearly or right across the cell, so that form may need its own periodic images. ", "HSE06": 1.67, "r²SCAN": 0.87}, {"member": "1.2 Å into the amorphous In₃GaZn₂O₈ from interface 1, amorphous In₃GaZn₂O₈ under amorphous Al₂O₃ (at O84, which was bonded to one Ga, one In and one Zn)", "note": "In HSE06 these atoms have left their sites in the clean stack, by up to 2.0 Å: in charge +5 and +4, N271, Zn59 and O266; in charge +3, +2 and +1, N271. The energies and levels of such a charge include that rearrangement. In HSE06's charge +5 the stack has rebonded well beyond the defect, and an atom over 5 Å away has moved by over 1 Å. Its energy and levels include that rearrangement. A cell of twice the area moves HSE06's energy of charge +3 by -0.51 eV, so the values aren't converged to better than that. In a cell of twice the area, charge +1 relaxed to other bonds, which is part of its change there. In HSE06's charge +5 and +4 the atoms that have moved or rebonded reach nearly or right across the cell, so that form may need its own periodic images. ", "HSE06": 0.62, "HISS": 0.98, "TASK": -0.21}, {"member": "0.1 Å into the amorphous In₃GaZn₂O₈ from interface 1, amorphous In₃GaZn₂O₈ under amorphous Al₂O₃ (at O83, which was bonded to one Al, one Ga and one In)", "note": "In HSE06 these atoms have left their sites in the clean stack, by up to 5.1 Å: in charge +5 and +2, N271; in charge +4 and +3, N271 and O117. The energies and levels of such a charge include that rearrangement. In charge +4 the atoms ended in different forms in HSE06 and r²SCAN, so part of their difference is one of structure. In HSE06's charge +5, +4, +3 and +2 the stack has rebonded well beyond the defect, and an atom over 5 Å away has moved by over 1 Å. Its energy and levels include that rearrangement. A cell of twice the area moves HSE06's energy of charge +4 by +0.74 eV, so the values aren't converged to better than that. In a cell of twice the area, charge +5 and +4 relaxed to other bonds, which is part of its change there. In HSE06 the far atoms' potential fits the model of charge +4 and +3 poorly, so its correction is less sure.", "HSE06": 0.68, "HISS": 1.07, "r²SCAN": 0.18}, {"member": "0.2 Å into the amorphous Al₂O₃ from interface 1, amorphous In₃GaZn₂O₈ under amorphous Al₂O₃ (at O134, which was bonded to three Al)", "note": "In HSE06 these atoms have left their sites in the clean stack, by up to 2.0 Å: in charge +5 and +4, N271 and Al149. The energies and levels of such a charge include that rearrangement. A cell of twice the area moves HSE06's energy of charge +3 by +0.18 eV and +2 by +0.20 eV, so the values aren't converged to better than that. In a cell of twice the area, charge +2 relaxed to other bonds, which is part of its change there. In HSE06's charge +5 the atoms that have moved or rebonded reach nearly or right across the cell, so that form may need its own periodic images. In HSE06 the far atoms' potential fits the model of charge +5 poorly, so its correction is less sure.", "HSE06": 0.86, "HISS": 1.15, "TASK": 0.08}, {"member": "1.2 Å into the amorphous Al₂O₃ from interface 1, amorphous In₃GaZn₂O₈ under amorphous Al₂O₃ (at O113, which was bonded to three Al)", "note": "In HSE06 these atoms have left their sites in the clean stack, by up to 1.5 Å: in charge +5 and +2, O84. The energies and levels of such a charge include that rearrangement. In charge +5 the atoms ended in different forms in HSE06 and r²SCAN, so part of their difference is one of structure. In HSE06's charge +5, +4, +3 and +2 the atoms that have moved or rebonded reach nearly or right across the cell, so that form may need its own periodic images. ", "HSE06": 0.64, "HISS": 1.09, "TASK": -0.43, "r²SCAN": -0.13}, {"member": "2.0 Å into the amorphous Al₂O₃ from interface 1, amorphous In₃GaZn₂O₈ under amorphous Al₂O₃ (at O115, which was bonded to two Al and one In)", "note": "In HSE06 the search found a lower electronic state for charge +3, whose energy is given without a relaxation of its own. In HSE06 these atoms have left their sites in the clean stack, by up to 2.0 Å: in charge +5, N271 and O226; in charge +4 and +3, O226; in charge +2 and +1, O216 and O226. The energies and levels of such a charge include that rearrangement. In HSE06's charge +5 the stack has rebonded well beyond the defect, and an atom over 5 Å away has moved by over 1 Å. Its energy and levels include that rearrangement. In HSE06's charge +5, +4, +3, +2 and +1 the atoms that have moved or rebonded reach nearly or right across the cell, so that form may need its own periodic images. ", "HSE06": 0.77, "HISS": 1.18, "TASK": -0.42, "r²SCAN": -0.06}, {"member": "5.3 Å into the amorphous Al₂O₃ from interface 1, amorphous In₃GaZn₂O₈ under amorphous Al₂O₃ (at O79, which was bonded to four Al)", "note": "In HSE06 these two charges are never the lowest together. In HSE06's charge +5 and +4 every held start rebonded, so that the defect left the site at which it was made, or spread into the glass. A level to a charge that stayed includes that rearrangement, which needn't be undone when the carrier returns. In HSE06 these atoms have left their sites in the clean stack, by up to 2.3 Å: in charge +3, O219. The energies and levels of such a charge include that rearrangement. A cell of twice the area moves HSE06's energy of charge +5 by -0.19 eV, +4 by -0.28 eV and +3 by -0.20 eV, so the values aren't converged to better than that. In a cell of twice the area, charge +5, +4 and +3 relaxed to other bonds, which is part of its change there.", "HSE06": 1.1, "HISS": 1.49, "TASK": 0.03}]}, {"quantity": "the level +5/+3, in eV over the valence edge of amorphous In₃GaZn₂O₈", "methods_and_checks": ["Plane-wave PAW DFT, with waves that fade out about a cutoff of 510 eV and end at 561, the one k-point (¼, ¼, ¼) and 0.01 eV of Gaussian smearing. The meta-GGA r²SCAN and the screened hybrid HSE06 each relaxed all the atoms, at a fixed lattice. Each cell is a periodic stack of 200 to 350 atoms or so, and a charge's images are corrected for in a model of layered dielectrics. Each charge has the lowest form that a search found near that site with the charge kept at the defect. Where a level lies outside the stack's gap, one of its charges is only metastable, and may lie several eV over a form that gives its carrier to the bands. A layer's band edges are calculated apart, in the same functional on a k-mesh, and lined up by the potential at its inner atoms. They are the bulk material's, and lack a thin layer's confinement, though a monolayer's are those of the lone sheet. A crystal's have r²SCAN's shift from spin–orbit coupling, which nothing else has, and a glass's lie in the tails of its bands. Against 10 measured levels of dangling bonds at Si and SiC under SiO₂, HSE06 was 0.58 eV off on average (28% of the gap). That failed our check, as it did no better between like cases than predicting no change. On Si its +1/0 levels were on average 0.31 eV too low (28%), and its 0/−1 levels 0.13 eV too high (12%). Against 46 measured levels of main-group defects in bulk crystals, placed in the middle of such stacks' channels, HSE06 gave a value for 43, and was 0.13 eV off on average (7% of the gap). That missed our marks, but beat predicting no change between like cases. Against 24 measured levels of transition metals placed likewise, HSE06 was 0.18 eV off on average (13% of the gap). That passed our check. Against 9 measured levels in insulators, which are less surely assigned, HSE06 gave a value for 7, and was 0.54 eV off on average (8% of the insulator's calculated gap), mostly too low. That missed our marks, but beat predicting no change between like cases. Against 36 measured valence offsets at insulators, HSE06 was 0.73 eV off on average (36% of their size), mostly too low. That missed our marks, but beat predicting no change between like cases. HSE06's isotropic hyperfine couplings were a median of 22% from 9 measured ones. That missed our marks, but beat predicting no change between like cases."], "members": [{"member": "6.9 Å into the amorphous In₃GaZn₂O₈ from interface 1, amorphous In₃GaZn₂O₈ under amorphous Al₂O₃ (at O248, which was bonded to two Zn, one Ga and one In)", "note": "In HSE06 these atoms have left their sites in the clean stack, by up to 3.3 Å: in charge +5 and +4, N271, O64, O203 and O265; in charge +3 and +2, O64, O203 and O265; in charge +1, O203 and O265. The energies and levels of such a charge include that rearrangement. In charge +3, +2 and +1 the atoms ended in different forms in HSE06 and r²SCAN, so part of their difference is one of structure. In HSE06's charge +5, +4, +3, +2 and +1 the stack has rebonded well beyond the defect, and an atom over 5 Å away has moved by over 1 Å. Its energy and levels include that rearrangement. In HSE06's charge +5, +4, +3, +2 and +1 the atoms that have moved or rebonded reach nearly or right across the cell, so that form may need its own periodic images. A cell of twice the area gave no check of it.", "HSE06": 1.52, "HISS": 1.92, "r²SCAN": 0.57}, {"member": "2.4 Å into the amorphous In₃GaZn₂O₈ from interface 1, amorphous In₃GaZn₂O₈ under amorphous Al₂O₃ (at O253, which was bonded to two Ga and one Zn)", "note": "In HSE06 these atoms have left their sites in the clean stack, by up to 3.7 Å: in charge +5, N271, Zn53, O83 and O204; in charge +4, N271, Zn53 and O204; in charge +3, O204; in charge +2, Zn53; in charge +1, O83. The energies and levels of such a charge include that rearrangement. In charge +4 the atoms ended in different forms in HSE06 and r²SCAN, so part of their difference is one of structure. A cell of twice the area moves HSE06's energy of charge +4 by +0.27 eV and +3 by +0.25 eV, so the values aren't converged to better than that. In HSE06's charge +5 the atoms that have moved or rebonded reach nearly or right across the cell, so that form may need its own periodic images. ", "HSE06": 1.53, "HISS": 2.09, "TASK": 0.35, "r²SCAN": 0.59}, {"member": "5.3 Å into the amorphous Al₂O₃ from interface 1, amorphous In₃GaZn₂O₈ under amorphous Al₂O₃ (at O79, which was bonded to four Al)", "note": "In HSE06's charge +5 and +4 every held start rebonded, so that the defect left the site at which it was made, or spread into the glass. A level to a charge that stayed includes that rearrangement, which needn't be undone when the carrier returns. In HSE06 these atoms have left their sites in the clean stack, by up to 2.3 Å: in charge +3, O219. The energies and levels of such a charge include that rearrangement. A cell of twice the area moves HSE06's energy of charge +5 by -0.19 eV, +4 by -0.28 eV and +3 by -0.20 eV, so the values aren't converged to better than that. In a cell of twice the area, charge +5, +4 and +3 relaxed to other bonds, which is part of its change there.", "HSE06": 0.93, "HISS": 1.39, "TASK": 0.04}]}, {"quantity": "the level +4/+3, in eV over the valence edge of amorphous In₃GaZn₂O₈", "methods_and_checks": ["Plane-wave PAW DFT, with waves that fade out about a cutoff of 510 eV and end at 561, the one k-point (¼, ¼, ¼) and 0.01 eV of Gaussian smearing. The meta-GGA r²SCAN and the screened hybrid HSE06 each relaxed all the atoms, at a fixed lattice. Each cell is a periodic stack of 200 to 350 atoms or so, and a charge's images are corrected for in a model of layered dielectrics. Each charge has the lowest form that a search found near that site with the charge kept at the defect. Where a level lies outside the stack's gap, one of its charges is only metastable, and may lie several eV over a form that gives its carrier to the bands. A layer's band edges are calculated apart, in the same functional on a k-mesh, and lined up by the potential at its inner atoms. They are the bulk material's, and lack a thin layer's confinement, though a monolayer's are those of the lone sheet. A crystal's have r²SCAN's shift from spin–orbit coupling, which nothing else has, and a glass's lie in the tails of its bands. Against 10 measured levels of dangling bonds at Si and SiC under SiO₂, HSE06 was 0.58 eV off on average (28% of the gap). That failed our check, as it did no better between like cases than predicting no change. On Si its +1/0 levels were on average 0.31 eV too low (28%), and its 0/−1 levels 0.13 eV too high (12%). Against 46 measured levels of main-group defects in bulk crystals, placed in the middle of such stacks' channels, HSE06 gave a value for 43, and was 0.13 eV off on average (7% of the gap). That missed our marks, but beat predicting no change between like cases. Against 24 measured levels of transition metals placed likewise, HSE06 was 0.18 eV off on average (13% of the gap). That passed our check. Against 9 measured levels in insulators, which are less surely assigned, HSE06 gave a value for 7, and was 0.54 eV off on average (8% of the insulator's calculated gap), mostly too low. That missed our marks, but beat predicting no change between like cases. Against 36 measured valence offsets at insulators, HSE06 was 0.73 eV off on average (36% of their size), mostly too low. That missed our marks, but beat predicting no change between like cases. HSE06's isotropic hyperfine couplings were a median of 22% from 9 measured ones. That missed our marks, but beat predicting no change between like cases."], "members": [{"member": "6.9 Å into the amorphous In₃GaZn₂O₈ from interface 1, amorphous In₃GaZn₂O₈ under amorphous Al₂O₃ (at O248, which was bonded to two Zn, one Ga and one In)", "note": "In HSE06 these two charges are never the lowest together. In HSE06 these atoms have left their sites in the clean stack, by up to 3.3 Å: in charge +5 and +4, N271, O64, O203 and O265; in charge +3 and +2, O64, O203 and O265; in charge +1, O203 and O265. The energies and levels of such a charge include that rearrangement. In charge +3, +2 and +1 the atoms ended in different forms in HSE06 and r²SCAN, so part of their difference is one of structure. In HSE06's charge +5, +4, +3, +2 and +1 the stack has rebonded well beyond the defect, and an atom over 5 Å away has moved by over 1 Å. Its energy and levels include that rearrangement. In HSE06's charge +5, +4, +3, +2 and +1 the atoms that have moved or rebonded reach nearly or right across the cell, so that form may need its own periodic images. A cell of twice the area gave no check of it.", "TASK": -0.03}, {"member": "2.4 Å into the amorphous In₃GaZn₂O₈ from interface 1, amorphous In₃GaZn₂O₈ under amorphous Al₂O₃ (at O253, which was bonded to two Ga and one Zn)", "note": "In HSE06 these two charges are never the lowest together. In HSE06 these atoms have left their sites in the clean stack, by up to 3.7 Å: in charge +5, N271, Zn53, O83 and O204; in charge +4, N271, Zn53 and O204; in charge +3, O204; in charge +2, Zn53; in charge +1, O83. The energies and levels of such a charge include that rearrangement. In charge +4 the atoms ended in different forms in HSE06 and r²SCAN, so part of their difference is one of structure. A cell of twice the area moves HSE06's energy of charge +4 by +0.27 eV and +3 by +0.25 eV, so the values aren't converged to better than that. In HSE06's charge +5 the atoms that have moved or rebonded reach nearly or right across the cell, so that form may need its own periodic images. ", "HSE06": 1.39, "HISS": 2.0, "TASK": -0.2, "r²SCAN": 0.3}, {"member": "1.2 Å into the amorphous In₃GaZn₂O₈ from interface 1, amorphous In₃GaZn₂O₈ under amorphous Al₂O₃ (at O84, which was bonded to one Ga, one In and one Zn)", "note": "In HSE06 these two charges are never the lowest together. In HSE06 these atoms have left their sites in the clean stack, by up to 2.0 Å: in charge +5 and +4, N271, Zn59 and O266; in charge +3, +2 and +1, N271. The energies and levels of such a charge include that rearrangement. In HSE06's charge +5 the stack has rebonded well beyond the defect, and an atom over 5 Å away has moved by over 1 Å. Its energy and levels include that rearrangement. A cell of twice the area moves HSE06's energy of charge +3 by -0.51 eV, so the values aren't converged to better than that. In a cell of twice the area, charge +1 relaxed to other bonds, which is part of its change there. In HSE06's charge +5 and +4 the atoms that have moved or rebonded reach nearly or right across the cell, so that form may need its own periodic images. ", "HSE06": 1.21, "HISS": 1.67, "TASK": -0.08}, {"member": "0.1 Å into the amorphous In₃GaZn₂O₈ from interface 1, amorphous In₃GaZn₂O₈ under amorphous Al₂O₃ (at O83, which was bonded to one Al, one Ga and one In)", "note": "In HSE06 these atoms have left their sites in the clean stack, by up to 5.1 Å: in charge +5 and +2, N271; in charge +4 and +3, N271 and O117. The energies and levels of such a charge include that rearrangement. In charge +4 the atoms ended in different forms in HSE06 and r²SCAN, so part of their difference is one of structure. In HSE06's charge +5, +4, +3 and +2 the stack has rebonded well beyond the defect, and an atom over 5 Å away has moved by over 1 Å. Its energy and levels include that rearrangement. A cell of twice the area moves HSE06's energy of charge +4 by +0.74 eV, so the values aren't converged to better than that. In a cell of twice the area, charge +5 and +4 relaxed to other bonds, which is part of its change there. In HSE06 the far atoms' potential fits the model of charge +4 and +3 poorly, so its correction is less sure.", "HSE06": 1.9, "HISS": 2.36, "TASK": 0.96, "r²SCAN": 0.94}, {"member": "0.2 Å into the amorphous Al₂O₃ from interface 1, amorphous In₃GaZn₂O₈ under amorphous Al₂O₃ (at O134, which was bonded to three Al)", "note": "In HSE06 these two charges are never the lowest together. In HSE06 these atoms have left their sites in the clean stack, by up to 2.0 Å: in charge +5 and +4, N271 and Al149. The energies and levels of such a charge include that rearrangement. A cell of twice the area moves HSE06's energy of charge +3 by +0.18 eV and +2 by +0.20 eV, so the values aren't converged to better than that. In a cell of twice the area, charge +2 relaxed to other bonds, which is part of its change there. In HSE06's charge +5 the atoms that have moved or rebonded reach nearly or right across the cell, so that form may need its own periodic images. In HSE06 the far atoms' potential fits the model of charge +5 poorly, so its correction is less sure.", "HSE06": 1.34, "HISS": 1.85, "TASK": 0.51, "r²SCAN": 0.45}, {"member": "1.2 Å into the amorphous Al₂O₃ from interface 1, amorphous In₃GaZn₂O₈ under amorphous Al₂O₃ (at O113, which was bonded to three Al)", "note": "In HSE06 these two charges are never the lowest together. In HSE06 these atoms have left their sites in the clean stack, by up to 1.5 Å: in charge +5 and +2, O84. The energies and levels of such a charge include that rearrangement. In charge +5 the atoms ended in different forms in HSE06 and r²SCAN, so part of their difference is one of structure. In HSE06's charge +5, +4, +3 and +2 the atoms that have moved or rebonded reach nearly or right across the cell, so that form may need its own periodic images. ", "HSE06": 1.57, "HISS": 2.11, "TASK": 0.9, "r²SCAN": 0.75}, {"member": "2.0 Å into the amorphous Al₂O₃ from interface 1, amorphous In₃GaZn₂O₈ under amorphous Al₂O₃ (at O115, which was bonded to two Al and one In)", "note": "In HSE06 the search found a lower electronic state for charge +3, whose energy is given without a relaxation of its own. In HSE06 these atoms have left their sites in the clean stack, by up to 2.0 Å: in charge +5, N271 and O226; in charge +4 and +3, O226; in charge +2 and +1, O216 and O226. The energies and levels of such a charge include that rearrangement. In HSE06's charge +5 the stack has rebonded well beyond the defect, and an atom over 5 Å away has moved by over 1 Å. Its energy and levels include that rearrangement. In HSE06's charge +5, +4, +3, +2 and +1 the atoms that have moved or rebonded reach nearly or right across the cell, so that form may need its own periodic images. ", "HSE06": 0.84, "HISS": 1.2, "TASK": -0.04, "r²SCAN": 0.02}, {"member": "5.3 Å into the amorphous Al₂O₃ from interface 1, amorphous In₃GaZn₂O₈ under amorphous Al₂O₃ (at O79, which was bonded to four Al)", "note": "In HSE06 these two charges are never the lowest together. In HSE06's charge +5 and +4 every held start rebonded, so that the defect left the site at which it was made, or spread into the glass. A level to a charge that stayed includes that rearrangement, which needn't be undone when the carrier returns. In HSE06 these atoms have left their sites in the clean stack, by up to 2.3 Å: in charge +3, O219. The energies and levels of such a charge include that rearrangement. A cell of twice the area moves HSE06's energy of charge +5 by -0.19 eV, +4 by -0.28 eV and +3 by -0.20 eV, so the values aren't converged to better than that. In a cell of twice the area, charge +5, +4 and +3 relaxed to other bonds, which is part of its change there.", "HISS": 1.29, "TASK": 0.04, "r²SCAN": -0.11}]}, {"quantity": "the level +3/+2, in eV over the valence edge of amorphous In₃GaZn₂O₈", "methods_and_checks": ["Plane-wave PAW DFT, with waves that fade out about a cutoff of 510 eV and end at 561, the one k-point (¼, ¼, ¼) and 0.01 eV of Gaussian smearing. The meta-GGA r²SCAN and the screened hybrid HSE06 each relaxed all the atoms, at a fixed lattice. Each cell is a periodic stack of 200 to 350 atoms or so, and a charge's images are corrected for in a model of layered dielectrics. Each charge has the lowest form that a search found near that site with the charge kept at the defect. Where a level lies outside the stack's gap, one of its charges is only metastable, and may lie several eV over a form that gives its carrier to the bands. A layer's band edges are calculated apart, in the same functional on a k-mesh, and lined up by the potential at its inner atoms. They are the bulk material's, and lack a thin layer's confinement, though a monolayer's are those of the lone sheet. A crystal's have r²SCAN's shift from spin–orbit coupling, which nothing else has, and a glass's lie in the tails of its bands. Against 10 measured levels of dangling bonds at Si and SiC under SiO₂, HSE06 was 0.58 eV off on average (28% of the gap). That failed our check, as it did no better between like cases than predicting no change. On Si its +1/0 levels were on average 0.31 eV too low (28%), and its 0/−1 levels 0.13 eV too high (12%). Against 46 measured levels of main-group defects in bulk crystals, placed in the middle of such stacks' channels, HSE06 gave a value for 43, and was 0.13 eV off on average (7% of the gap). That missed our marks, but beat predicting no change between like cases. Against 24 measured levels of transition metals placed likewise, HSE06 was 0.18 eV off on average (13% of the gap). That passed our check. Against 9 measured levels in insulators, which are less surely assigned, HSE06 gave a value for 7, and was 0.54 eV off on average (8% of the insulator's calculated gap), mostly too low. That missed our marks, but beat predicting no change between like cases. Against 36 measured valence offsets at insulators, HSE06 was 0.73 eV off on average (36% of their size), mostly too low. That missed our marks, but beat predicting no change between like cases. HSE06's isotropic hyperfine couplings were a median of 22% from 9 measured ones. That missed our marks, but beat predicting no change between like cases."], "members": [{"member": "6.9 Å into the amorphous In₃GaZn₂O₈ from interface 1, amorphous In₃GaZn₂O₈ under amorphous Al₂O₃ (at O248, which was bonded to two Zn, one Ga and one In)", "note": "In HSE06 these two charges are never the lowest together. In HSE06 these atoms have left their sites in the clean stack, by up to 3.3 Å: in charge +5 and +4, N271, O64, O203 and O265; in charge +3 and +2, O64, O203 and O265; in charge +1, O203 and O265. The energies and levels of such a charge include that rearrangement. In charge +3, +2 and +1 the atoms ended in different forms in HSE06 and r²SCAN, so part of their difference is one of structure. In HSE06's charge +5, +4, +3, +2 and +1 the stack has rebonded well beyond the defect, and an atom over 5 Å away has moved by over 1 Å. Its energy and levels include that rearrangement. In HSE06's charge +5, +4, +3, +2 and +1 the atoms that have moved or rebonded reach nearly or right across the cell, so that form may need its own periodic images. A cell of twice the area gave no check of it.", "HSE06": 1.87, "HISS": 2.31, "TASK": 1.2}, {"member": "2.4 Å into the amorphous In₃GaZn₂O₈ from interface 1, amorphous In₃GaZn₂O₈ under amorphous Al₂O₃ (at O253, which was bonded to two Ga and one Zn)", "note": "In HSE06 these two charges are never the lowest together. In HSE06 these atoms have left their sites in the clean stack, by up to 3.7 Å: in charge +5, N271, Zn53, O83 and O204; in charge +4, N271, Zn53 and O204; in charge +3, O204; in charge +2, Zn53; in charge +1, O83. The energies and levels of such a charge include that rearrangement. In charge +4 the atoms ended in different forms in HSE06 and r²SCAN, so part of their difference is one of structure. A cell of twice the area moves HSE06's energy of charge +4 by +0.27 eV and +3 by +0.25 eV, so the values aren't converged to better than that. In HSE06's charge +5 the atoms that have moved or rebonded reach nearly or right across the cell, so that form may need its own periodic images. ", "HSE06": 1.36, "HISS": 1.57, "TASK": 0.89, "r²SCAN": 0.68}, {"member": "1.2 Å into the amorphous In₃GaZn₂O₈ from interface 1, amorphous In₃GaZn₂O₈ under amorphous Al₂O₃ (at O84, which was bonded to one Ga, one In and one Zn)", "note": "In HSE06 these two charges are never the lowest together. In HSE06 these atoms have left their sites in the clean stack, by up to 2.0 Å: in charge +5 and +4, N271, Zn59 and O266; in charge +3, +2 and +1, N271. The energies and levels of such a charge include that rearrangement. In HSE06's charge +5 the stack has rebonded well beyond the defect, and an atom over 5 Å away has moved by over 1 Å. Its energy and levels include that rearrangement. A cell of twice the area moves HSE06's energy of charge +3 by -0.51 eV, so the values aren't converged to better than that. In a cell of twice the area, charge +1 relaxed to other bonds, which is part of its change there. In HSE06's charge +5 and +4 the atoms that have moved or rebonded reach nearly or right across the cell, so that form may need its own periodic images. ", "HSE06": 0.6, "HISS": 1.0, "TASK": -0.08}, {"member": "0.1 Å into the amorphous In₃GaZn₂O₈ from interface 1, amorphous In₃GaZn₂O₈ under amorphous Al₂O₃ (at O83, which was bonded to one Al, one Ga and one In)", "note": "In HSE06 these two charges are never the lowest together. In HSE06 these atoms have left their sites in the clean stack, by up to 5.1 Å: in charge +5 and +2, N271; in charge +4 and +3, N271 and O117. The energies and levels of such a charge include that rearrangement. In charge +4 the atoms ended in different forms in HSE06 and r²SCAN, so part of their difference is one of structure. In HSE06's charge +5, +4, +3 and +2 the stack has rebonded well beyond the defect, and an atom over 5 Å away has moved by over 1 Å. Its energy and levels include that rearrangement. A cell of twice the area moves HSE06's energy of charge +4 by +0.74 eV, so the values aren't converged to better than that. In a cell of twice the area, charge +5 and +4 relaxed to other bonds, which is part of its change there. In HSE06 the far atoms' potential fits the model of charge +4 and +3 poorly, so its correction is less sure.", "HSE06": 2.43, "HISS": 3.05, "TASK": 1.57, "r²SCAN": 1.16}, {"member": "0.2 Å into the amorphous Al₂O₃ from interface 1, amorphous In₃GaZn₂O₈ under amorphous Al₂O₃ (at O134, which was bonded to three Al)", "note": "In HSE06 these two charges are never the lowest together. In HSE06 these atoms have left their sites in the clean stack, by up to 2.0 Å: in charge +5 and +4, N271 and Al149. The energies and levels of such a charge include that rearrangement. A cell of twice the area moves HSE06's energy of charge +3 by +0.18 eV and +2 by +0.20 eV, so the values aren't converged to better than that. In a cell of twice the area, charge +2 relaxed to other bonds, which is part of its change there. In HSE06's charge +5 the atoms that have moved or rebonded reach nearly or right across the cell, so that form may need its own periodic images. In HSE06 the far atoms' potential fits the model of charge +5 poorly, so its correction is less sure.", "HSE06": 1.24, "HISS": 1.83, "TASK": -0.37}, {"member": "1.2 Å into the amorphous Al₂O₃ from interface 1, amorphous In₃GaZn₂O₈ under amorphous Al₂O₃ (at O113, which was bonded to three Al)", "note": "In HSE06 these two charges are never the lowest together. In HSE06 these atoms have left their sites in the clean stack, by up to 1.5 Å: in charge +5 and +2, O84. The energies and levels of such a charge include that rearrangement. In charge +5 the atoms ended in different forms in HSE06 and r²SCAN, so part of their difference is one of structure. In HSE06's charge +5, +4, +3 and +2 the atoms that have moved or rebonded reach nearly or right across the cell, so that form may need its own periodic images. ", "HSE06": 0.61, "HISS": 0.74, "TASK": -0.16, "r²SCAN": -0.14}, {"member": "2.0 Å into the amorphous Al₂O₃ from interface 1, amorphous In₃GaZn₂O₈ under amorphous Al₂O₃ (at O115, which was bonded to two Al and one In)", "note": "In HSE06 the search found a lower electronic state for charge +3, whose energy is given without a relaxation of its own. In HSE06 these atoms have left their sites in the clean stack, by up to 2.0 Å: in charge +5, N271 and O226; in charge +4 and +3, O226; in charge +2 and +1, O216 and O226. The energies and levels of such a charge include that rearrangement. In HSE06's charge +5 the stack has rebonded well beyond the defect, and an atom over 5 Å away has moved by over 1 Å. Its energy and levels include that rearrangement. In HSE06's charge +5, +4, +3, +2 and +1 the atoms that have moved or rebonded reach nearly or right across the cell, so that form may need its own periodic images. ", "HSE06": 0.88, "HISS": 1.3, "TASK": 0.08, "r²SCAN": -0.05}]}, {"quantity": "the level +3/−1, in eV over the valence edge of amorphous In₃GaZn₂O₈", "methods_and_checks": ["Plane-wave PAW DFT, with waves that fade out about a cutoff of 510 eV and end at 561, the one k-point (¼, ¼, ¼) and 0.01 eV of Gaussian smearing. The meta-GGA r²SCAN and the screened hybrid HSE06 each relaxed all the atoms, at a fixed lattice. Each cell is a periodic stack of 200 to 350 atoms or so, and a charge's images are corrected for in a model of layered dielectrics. Each charge has the lowest form that a search found near that site with the charge kept at the defect. Where a level lies outside the stack's gap, one of its charges is only metastable, and may lie several eV over a form that gives its carrier to the bands. A layer's band edges are calculated apart, in the same functional on a k-mesh, and lined up by the potential at its inner atoms. They are the bulk material's, and lack a thin layer's confinement, though a monolayer's are those of the lone sheet. A crystal's have r²SCAN's shift from spin–orbit coupling, which nothing else has, and a glass's lie in the tails of its bands. Against 10 measured levels of dangling bonds at Si and SiC under SiO₂, HSE06 was 0.58 eV off on average (28% of the gap). That failed our check, as it did no better between like cases than predicting no change. On Si its +1/0 levels were on average 0.31 eV too low (28%), and its 0/−1 levels 0.13 eV too high (12%). Against 46 measured levels of main-group defects in bulk crystals, placed in the middle of such stacks' channels, HSE06 gave a value for 43, and was 0.13 eV off on average (7% of the gap). That missed our marks, but beat predicting no change between like cases. Against 24 measured levels of transition metals placed likewise, HSE06 was 0.18 eV off on average (13% of the gap). That passed our check. Against 9 measured levels in insulators, which are less surely assigned, HSE06 gave a value for 7, and was 0.54 eV off on average (8% of the insulator's calculated gap), mostly too low. That missed our marks, but beat predicting no change between like cases. Against 36 measured valence offsets at insulators, HSE06 was 0.73 eV off on average (36% of their size), mostly too low. That missed our marks, but beat predicting no change between like cases. HSE06's isotropic hyperfine couplings were a median of 22% from 9 measured ones. That missed our marks, but beat predicting no change between like cases."], "members": [{"member": "6.9 Å into the amorphous In₃GaZn₂O₈ from interface 1, amorphous In₃GaZn₂O₈ under amorphous Al₂O₃ (at O248, which was bonded to two Zn, one Ga and one In)", "note": "In HSE06 these atoms have left their sites in the clean stack, by up to 3.3 Å: in charge +5 and +4, N271, O64, O203 and O265; in charge +3 and +2, O64, O203 and O265; in charge +1, O203 and O265. The energies and levels of such a charge include that rearrangement. In charge +3, +2 and +1 the atoms ended in different forms in HSE06 and r²SCAN, so part of their difference is one of structure. In HSE06's charge +5, +4, +3, +2 and +1 the stack has rebonded well beyond the defect, and an atom over 5 Å away has moved by over 1 Å. Its energy and levels include that rearrangement. In HSE06's charge +5, +4, +3, +2 and +1 the atoms that have moved or rebonded reach nearly or right across the cell, so that form may need its own periodic images. A cell of twice the area gave no check of it.", "HSE06": 1.7, "HISS": 2.23, "TASK": 0.72}, {"member": "0.1 Å into the amorphous In₃GaZn₂O₈ from interface 1, amorphous In₃GaZn₂O₈ under amorphous Al₂O₃ (at O83, which was bonded to one Al, one Ga and one In)", "note": "In HSE06 these atoms have left their sites in the clean stack, by up to 5.1 Å: in charge +5 and +2, N271; in charge +4 and +3, N271 and O117. The energies and levels of such a charge include that rearrangement. In charge +4 the atoms ended in different forms in HSE06 and r²SCAN, so part of their difference is one of structure. In HSE06's charge +5, +4, +3 and +2 the stack has rebonded well beyond the defect, and an atom over 5 Å away has moved by over 1 Å. Its energy and levels include that rearrangement. A cell of twice the area moves HSE06's energy of charge +4 by +0.74 eV, so the values aren't converged to better than that. In a cell of twice the area, charge +5 and +4 relaxed to other bonds, which is part of its change there. In HSE06 the far atoms' potential fits the model of charge +4 and +3 poorly, so its correction is less sure.", "HSE06": 1.99, "HISS": 2.57, "TASK": 1.01, "r²SCAN": 0.96}]}, {"quantity": "the level +2/+1, in eV over the valence edge of amorphous In₃GaZn₂O₈", "methods_and_checks": ["Plane-wave PAW DFT, with waves that fade out about a cutoff of 510 eV and end at 561, the one k-point (¼, ¼, ¼) and 0.01 eV of Gaussian smearing. The meta-GGA r²SCAN and the screened hybrid HSE06 each relaxed all the atoms, at a fixed lattice. Each cell is a periodic stack of 200 to 350 atoms or so, and a charge's images are corrected for in a model of layered dielectrics. Each charge has the lowest form that a search found near that site with the charge kept at the defect. Where a level lies outside the stack's gap, one of its charges is only metastable, and may lie several eV over a form that gives its carrier to the bands. A layer's band edges are calculated apart, in the same functional on a k-mesh, and lined up by the potential at its inner atoms. They are the bulk material's, and lack a thin layer's confinement, though a monolayer's are those of the lone sheet. A crystal's have r²SCAN's shift from spin–orbit coupling, which nothing else has, and a glass's lie in the tails of its bands. Against 10 measured levels of dangling bonds at Si and SiC under SiO₂, HSE06 was 0.58 eV off on average (28% of the gap). That failed our check, as it did no better between like cases than predicting no change. On Si its +1/0 levels were on average 0.31 eV too low (28%), and its 0/−1 levels 0.13 eV too high (12%). Against 46 measured levels of main-group defects in bulk crystals, placed in the middle of such stacks' channels, HSE06 gave a value for 43, and was 0.13 eV off on average (7% of the gap). That missed our marks, but beat predicting no change between like cases. Against 24 measured levels of transition metals placed likewise, HSE06 was 0.18 eV off on average (13% of the gap). That passed our check. Against 9 measured levels in insulators, which are less surely assigned, HSE06 gave a value for 7, and was 0.54 eV off on average (8% of the insulator's calculated gap), mostly too low. That missed our marks, but beat predicting no change between like cases. Against 36 measured valence offsets at insulators, HSE06 was 0.73 eV off on average (36% of their size), mostly too low. That missed our marks, but beat predicting no change between like cases. HSE06's isotropic hyperfine couplings were a median of 22% from 9 measured ones. That missed our marks, but beat predicting no change between like cases."], "members": [{"member": "6.9 Å into the amorphous In₃GaZn₂O₈ from interface 1, amorphous In₃GaZn₂O₈ under amorphous Al₂O₃ (at O248, which was bonded to two Zn, one Ga and one In)", "note": "In HSE06 these two charges are never the lowest together. In HSE06 these atoms have left their sites in the clean stack, by up to 3.3 Å: in charge +5 and +4, N271, O64, O203 and O265; in charge +3 and +2, O64, O203 and O265; in charge +1, O203 and O265. The energies and levels of such a charge include that rearrangement. In charge +3, +2 and +1 the atoms ended in different forms in HSE06 and r²SCAN, so part of their difference is one of structure. In HSE06's charge +5, +4, +3, +2 and +1 the stack has rebonded well beyond the defect, and an atom over 5 Å away has moved by over 1 Å. Its energy and levels include that rearrangement. In HSE06's charge +5, +4, +3, +2 and +1 the atoms that have moved or rebonded reach nearly or right across the cell, so that form may need its own periodic images. A cell of twice the area gave no check of it.", "HSE06": 1.92, "HISS": 2.6, "TASK": 0.85, "r²SCAN": 0.92}, {"member": "2.4 Å into the amorphous In₃GaZn₂O₈ from interface 1, amorphous In₃GaZn₂O₈ under amorphous Al₂O₃ (at O253, which was bonded to two Ga and one Zn)", "note": "In HSE06 these two charges are never the lowest together. In HSE06 these atoms have left their sites in the clean stack, by up to 3.7 Å: in charge +5, N271, Zn53, O83 and O204; in charge +4, N271, Zn53 and O204; in charge +3, O204; in charge +2, Zn53; in charge +1, O83. The energies and levels of such a charge include that rearrangement. In charge +4 the atoms ended in different forms in HSE06 and r²SCAN, so part of their difference is one of structure. A cell of twice the area moves HSE06's energy of charge +4 by +0.27 eV and +3 by +0.25 eV, so the values aren't converged to better than that. In HSE06's charge +5 the atoms that have moved or rebonded reach nearly or right across the cell, so that form may need its own periodic images. ", "HSE06": 2.0, "HISS": 2.58, "TASK": 1.47, "r²SCAN": 1.24}, {"member": "1.2 Å into the amorphous In₃GaZn₂O₈ from interface 1, amorphous In₃GaZn₂O₈ under amorphous Al₂O₃ (at O84, which was bonded to one Ga, one In and one Zn)", "note": "In HSE06 these atoms have left their sites in the clean stack, by up to 2.0 Å: in charge +5 and +4, N271, Zn59 and O266; in charge +3, +2 and +1, N271. The energies and levels of such a charge include that rearrangement. In HSE06's charge +5 the stack has rebonded well beyond the defect, and an atom over 5 Å away has moved by over 1 Å. Its energy and levels include that rearrangement. A cell of twice the area moves HSE06's energy of charge +3 by -0.51 eV, so the values aren't converged to better than that. In a cell of twice the area, charge +1 relaxed to other bonds, which is part of its change there. In HSE06's charge +5 and +4 the atoms that have moved or rebonded reach nearly or right across the cell, so that form may need its own periodic images. ", "HSE06": 1.88, "HISS": 2.54, "r²SCAN": 0.92}, {"member": "0.1 Å into the amorphous In₃GaZn₂O₈ from interface 1, amorphous In₃GaZn₂O₈ under amorphous Al₂O₃ (at O83, which was bonded to one Al, one Ga and one In)", "note": "In HSE06 these two charges are never the lowest together. In HSE06 these atoms have left their sites in the clean stack, by up to 5.1 Å: in charge +5 and +2, N271; in charge +4 and +3, N271 and O117. The energies and levels of such a charge include that rearrangement. In charge +4 the atoms ended in different forms in HSE06 and r²SCAN, so part of their difference is one of structure. In HSE06's charge +5, +4, +3 and +2 the stack has rebonded well beyond the defect, and an atom over 5 Å away has moved by over 1 Å. Its energy and levels include that rearrangement. A cell of twice the area moves HSE06's energy of charge +4 by +0.74 eV, so the values aren't converged to better than that. In a cell of twice the area, charge +5 and +4 relaxed to other bonds, which is part of its change there. In HSE06 the far atoms' potential fits the model of charge +4 and +3 poorly, so its correction is less sure.", "HSE06": 2.45, "HISS": 3.1, "TASK": 1.46, "r²SCAN": 1.38}, {"member": "0.2 Å into the amorphous Al₂O₃ from interface 1, amorphous In₃GaZn₂O₈ under amorphous Al₂O₃ (at O134, which was bonded to three Al)", "note": "In HSE06 these atoms have left their sites in the clean stack, by up to 2.0 Å: in charge +5 and +4, N271 and Al149. The energies and levels of such a charge include that rearrangement. A cell of twice the area moves HSE06's energy of charge +3 by +0.18 eV and +2 by +0.20 eV, so the values aren't converged to better than that. In a cell of twice the area, charge +2 relaxed to other bonds, which is part of its change there. In HSE06's charge +5 the atoms that have moved or rebonded reach nearly or right across the cell, so that form may need its own periodic images. In HSE06 the far atoms' potential fits the model of charge +5 poorly, so its correction is less sure.", "HSE06": 1.42, "HISS": 1.99, "TASK": 0.42, "r²SCAN": 0.55}, {"member": "1.2 Å into the amorphous Al₂O₃ from interface 1, amorphous In₃GaZn₂O₈ under amorphous Al₂O₃ (at O113, which was bonded to three Al)", "note": "In HSE06 these two charges are never the lowest together. In HSE06 these atoms have left their sites in the clean stack, by up to 1.5 Å: in charge +5 and +2, O84. The energies and levels of such a charge include that rearrangement. In charge +5 the atoms ended in different forms in HSE06 and r²SCAN, so part of their difference is one of structure. In HSE06's charge +5, +4, +3 and +2 the atoms that have moved or rebonded reach nearly or right across the cell, so that form may need its own periodic images. ", "HISS": 1.67, "TASK": -0.33, "r²SCAN": 0.02}, {"member": "2.0 Å into the amorphous Al₂O₃ from interface 1, amorphous In₃GaZn₂O₈ under amorphous Al₂O₃ (at O115, which was bonded to two Al and one In)", "note": "In HSE06 these two charges are never the lowest together. In HSE06 the search found a lower electronic state for charge +3, whose energy is given without a relaxation of its own. In HSE06 these atoms have left their sites in the clean stack, by up to 2.0 Å: in charge +5, N271 and O226; in charge +4 and +3, O226; in charge +2 and +1, O216 and O226. The energies and levels of such a charge include that rearrangement. In HSE06's charge +5 the stack has rebonded well beyond the defect, and an atom over 5 Å away has moved by over 1 Å. Its energy and levels include that rearrangement. In HSE06's charge +5, +4, +3, +2 and +1 the atoms that have moved or rebonded reach nearly or right across the cell, so that form may need its own periodic images. ", "HSE06": 2.11, "HISS": 2.66, "TASK": 1.2, "r²SCAN": 1.23}]}, {"quantity": "the level +1/0, in eV over the valence edge of amorphous In₃GaZn₂O₈", "methods_and_checks": ["Plane-wave PAW DFT, with waves that fade out about a cutoff of 510 eV and end at 561, the one k-point (¼, ¼, ¼) and 0.01 eV of Gaussian smearing. The meta-GGA r²SCAN and the screened hybrid HSE06 each relaxed all the atoms, at a fixed lattice. Each cell is a periodic stack of 200 to 350 atoms or so, and a charge's images are corrected for in a model of layered dielectrics. Each charge has the lowest form that a search found near that site with the charge kept at the defect. Where a level lies outside the stack's gap, one of its charges is only metastable, and may lie several eV over a form that gives its carrier to the bands. A layer's band edges are calculated apart, in the same functional on a k-mesh, and lined up by the potential at its inner atoms. They are the bulk material's, and lack a thin layer's confinement, though a monolayer's are those of the lone sheet. A crystal's have r²SCAN's shift from spin–orbit coupling, which nothing else has, and a glass's lie in the tails of its bands. Against 10 measured levels of dangling bonds at Si and SiC under SiO₂, HSE06 was 0.58 eV off on average (28% of the gap). That failed our check, as it did no better between like cases than predicting no change. On Si its +1/0 levels were on average 0.31 eV too low (28%), and its 0/−1 levels 0.13 eV too high (12%). Against 46 measured levels of main-group defects in bulk crystals, placed in the middle of such stacks' channels, HSE06 gave a value for 43, and was 0.13 eV off on average (7% of the gap). That missed our marks, but beat predicting no change between like cases. Against 24 measured levels of transition metals placed likewise, HSE06 was 0.18 eV off on average (13% of the gap). That passed our check. Against 9 measured levels in insulators, which are less surely assigned, HSE06 gave a value for 7, and was 0.54 eV off on average (8% of the insulator's calculated gap), mostly too low. That missed our marks, but beat predicting no change between like cases. Against 36 measured valence offsets at insulators, HSE06 was 0.73 eV off on average (36% of their size), mostly too low. That missed our marks, but beat predicting no change between like cases. HSE06's isotropic hyperfine couplings were a median of 22% from 9 measured ones. That missed our marks, but beat predicting no change between like cases."], "members": [{"member": "6.9 Å into the amorphous In₃GaZn₂O₈ from interface 1, amorphous In₃GaZn₂O₈ under amorphous Al₂O₃ (at O248, which was bonded to two Zn, one Ga and one In)", "note": "In HSE06 these two charges are never the lowest together. In HSE06 these atoms have left their sites in the clean stack, by up to 3.3 Å: in charge +5 and +4, N271, O64, O203 and O265; in charge +3 and +2, O64, O203 and O265; in charge +1, O203 and O265. The energies and levels of such a charge include that rearrangement. In charge +3, +2 and +1 the atoms ended in different forms in HSE06 and r²SCAN, so part of their difference is one of structure. In HSE06's charge +5, +4, +3, +2 and +1 the stack has rebonded well beyond the defect, and an atom over 5 Å away has moved by over 1 Å. Its energy and levels include that rearrangement. In HSE06's charge +5, +4, +3, +2 and +1 the atoms that have moved or rebonded reach nearly or right across the cell, so that form may need its own periodic images. A cell of twice the area gave no check of it.", "HSE06": 2.0, "HISS": 2.4, "TASK": 0.6, "r²SCAN": 0.7}, {"member": "2.4 Å into the amorphous In₃GaZn₂O₈ from interface 1, amorphous In₃GaZn₂O₈ under amorphous Al₂O₃ (at O253, which was bonded to two Ga and one Zn)", "note": "In HSE06 these two charges are never the lowest together. In HSE06 these atoms have left their sites in the clean stack, by up to 3.7 Å: in charge +5, N271, Zn53, O83 and O204; in charge +4, N271, Zn53 and O204; in charge +3, O204; in charge +2, Zn53; in charge +1, O83. The energies and levels of such a charge include that rearrangement. In charge +4 the atoms ended in different forms in HSE06 and r²SCAN, so part of their difference is one of structure. A cell of twice the area moves HSE06's energy of charge +4 by +0.27 eV and +3 by +0.25 eV, so the values aren't converged to better than that. In HSE06's charge +5 the atoms that have moved or rebonded reach nearly or right across the cell, so that form may need its own periodic images. ", "HSE06": 1.38, "HISS": 1.57, "TASK": 0.14, "r²SCAN": 0.25}, {"member": "1.2 Å into the amorphous In₃GaZn₂O₈ from interface 1, amorphous In₃GaZn₂O₈ under amorphous Al₂O₃ (at O84, which was bonded to one Ga, one In and one Zn)", "note": "In HSE06 these atoms have left their sites in the clean stack, by up to 2.0 Å: in charge +5 and +4, N271, Zn59 and O266; in charge +3, +2 and +1, N271. The energies and levels of such a charge include that rearrangement. In HSE06's charge +5 the stack has rebonded well beyond the defect, and an atom over 5 Å away has moved by over 1 Å. Its energy and levels include that rearrangement. A cell of twice the area moves HSE06's energy of charge +3 by -0.51 eV, so the values aren't converged to better than that. In a cell of twice the area, charge +1 relaxed to other bonds, which is part of its change there. In HSE06's charge +5 and +4 the atoms that have moved or rebonded reach nearly or right across the cell, so that form may need its own periodic images. ", "HSE06": 2.05, "HISS": 2.38, "TASK": 0.5, "r²SCAN": 0.9}, {"member": "0.1 Å into the amorphous In₃GaZn₂O₈ from interface 1, amorphous In₃GaZn₂O₈ under amorphous Al₂O₃ (at O83, which was bonded to one Al, one Ga and one In)", "note": "In HSE06 these two charges are never the lowest together. In HSE06 these atoms have left their sites in the clean stack, by up to 5.1 Å: in charge +5 and +2, N271; in charge +4 and +3, N271 and O117. The energies and levels of such a charge include that rearrangement. In charge +4 the atoms ended in different forms in HSE06 and r²SCAN, so part of their difference is one of structure. In HSE06's charge +5, +4, +3 and +2 the stack has rebonded well beyond the defect, and an atom over 5 Å away has moved by over 1 Å. Its energy and levels include that rearrangement. A cell of twice the area moves HSE06's energy of charge +4 by +0.74 eV, so the values aren't converged to better than that. In a cell of twice the area, charge +5 and +4 relaxed to other bonds, which is part of its change there. In HSE06 the far atoms' potential fits the model of charge +4 and +3 poorly, so its correction is less sure.", "HSE06": 1.46, "HISS": 1.83, "TASK": 0.32, "r²SCAN": 0.48}, {"member": "0.2 Å into the amorphous Al₂O₃ from interface 1, amorphous In₃GaZn₂O₈ under amorphous Al₂O₃ (at O134, which was bonded to three Al)", "note": "In HSE06 these two charges are never the lowest together. In HSE06 these atoms have left their sites in the clean stack, by up to 2.0 Å: in charge +5 and +4, N271 and Al149. The energies and levels of such a charge include that rearrangement. A cell of twice the area moves HSE06's energy of charge +3 by +0.18 eV and +2 by +0.20 eV, so the values aren't converged to better than that. In a cell of twice the area, charge +2 relaxed to other bonds, which is part of its change there. In HSE06's charge +5 the atoms that have moved or rebonded reach nearly or right across the cell, so that form may need its own periodic images. In HSE06 the far atoms' potential fits the model of charge +5 poorly, so its correction is less sure.", "HSE06": 1.65, "HISS": 1.9, "TASK": 0.64, "r²SCAN": 0.63}, {"member": "1.2 Å into the amorphous Al₂O₃ from interface 1, amorphous In₃GaZn₂O₈ under amorphous Al₂O₃ (at O113, which was bonded to three Al)", "note": "In HSE06 these two charges are never the lowest together. In HSE06 these atoms have left their sites in the clean stack, by up to 1.5 Å: in charge +5 and +2, O84. The energies and levels of such a charge include that rearrangement. In charge +5 the atoms ended in different forms in HSE06 and r²SCAN, so part of their difference is one of structure. In HSE06's charge +5, +4, +3 and +2 the atoms that have moved or rebonded reach nearly or right across the cell, so that form may need its own periodic images. ", "HSE06": 2.4, "HISS": 2.78, "TASK": 1.07, "r²SCAN": 1.22}, {"member": "2.0 Å into the amorphous Al₂O₃ from interface 1, amorphous In₃GaZn₂O₈ under amorphous Al₂O₃ (at O115, which was bonded to two Al and one In)", "note": "In HSE06 these two charges are never the lowest together. In HSE06 the search found a lower electronic state for charge +3, whose energy is given without a relaxation of its own. In HSE06 these atoms have left their sites in the clean stack, by up to 2.0 Å: in charge +5, N271 and O226; in charge +4 and +3, O226; in charge +2 and +1, O216 and O226. The energies and levels of such a charge include that rearrangement. In HSE06's charge +5 the stack has rebonded well beyond the defect, and an atom over 5 Å away has moved by over 1 Å. Its energy and levels include that rearrangement. In HSE06's charge +5, +4, +3, +2 and +1 the atoms that have moved or rebonded reach nearly or right across the cell, so that form may need its own periodic images. ", "HSE06": 2.05, "HISS": 2.53, "TASK": 0.45, "r²SCAN": 0.96}, {"member": "5.3 Å into the amorphous Al₂O₃ from interface 1, amorphous In₃GaZn₂O₈ under amorphous Al₂O₃ (at O79, which was bonded to four Al)", "note": "In HSE06's charge +5 and +4 every held start rebonded, so that the defect left the site at which it was made, or spread into the glass. A level to a charge that stayed includes that rearrangement, which needn't be undone when the carrier returns. In HSE06 these atoms have left their sites in the clean stack, by up to 2.3 Å: in charge +3, O219. The energies and levels of such a charge include that rearrangement. A cell of twice the area moves HSE06's energy of charge +5 by -0.19 eV, +4 by -0.28 eV and +3 by -0.20 eV, so the values aren't converged to better than that. In a cell of twice the area, charge +5, +4 and +3 relaxed to other bonds, which is part of its change there.", "HISS": 1.87, "TASK": 0.18, "r²SCAN": 0.4}]}, {"quantity": "the level 0/−1, in eV over the valence edge of amorphous In₃GaZn₂O₈", "methods_and_checks": ["Plane-wave PAW DFT, with waves that fade out about a cutoff of 510 eV and end at 561, the one k-point (¼, ¼, ¼) and 0.01 eV of Gaussian smearing. The meta-GGA r²SCAN and the screened hybrid HSE06 each relaxed all the atoms, at a fixed lattice. Each cell is a periodic stack of 200 to 350 atoms or so, and a charge's images are corrected for in a model of layered dielectrics. Each charge has the lowest form that a search found near that site with the charge kept at the defect. Where a level lies outside the stack's gap, one of its charges is only metastable, and may lie several eV over a form that gives its carrier to the bands. A layer's band edges are calculated apart, in the same functional on a k-mesh, and lined up by the potential at its inner atoms. They are the bulk material's, and lack a thin layer's confinement, though a monolayer's are those of the lone sheet. A crystal's have r²SCAN's shift from spin–orbit coupling, which nothing else has, and a glass's lie in the tails of its bands. Against 10 measured levels of dangling bonds at Si and SiC under SiO₂, HSE06 was 0.58 eV off on average (28% of the gap). That failed our check, as it did no better between like cases than predicting no change. On Si its +1/0 levels were on average 0.31 eV too low (28%), and its 0/−1 levels 0.13 eV too high (12%). Against 46 measured levels of main-group defects in bulk crystals, placed in the middle of such stacks' channels, HSE06 gave a value for 43, and was 0.13 eV off on average (7% of the gap). That missed our marks, but beat predicting no change between like cases. Against 24 measured levels of transition metals placed likewise, HSE06 was 0.18 eV off on average (13% of the gap). That passed our check. Against 9 measured levels in insulators, which are less surely assigned, HSE06 gave a value for 7, and was 0.54 eV off on average (8% of the insulator's calculated gap), mostly too low. That missed our marks, but beat predicting no change between like cases. Against 36 measured valence offsets at insulators, HSE06 was 0.73 eV off on average (36% of their size), mostly too low. That missed our marks, but beat predicting no change between like cases. HSE06's isotropic hyperfine couplings were a median of 22% from 9 measured ones. That missed our marks, but beat predicting no change between like cases."], "members": [{"member": "6.9 Å into the amorphous In₃GaZn₂O₈ from interface 1, amorphous In₃GaZn₂O₈ under amorphous Al₂O₃ (at O248, which was bonded to two Zn, one Ga and one In)", "note": "In HSE06 these two charges are never the lowest together. In HSE06 these atoms have left their sites in the clean stack, by up to 3.3 Å: in charge +5 and +4, N271, O64, O203 and O265; in charge +3 and +2, O64, O203 and O265; in charge +1, O203 and O265. The energies and levels of such a charge include that rearrangement. In charge +3, +2 and +1 the atoms ended in different forms in HSE06 and r²SCAN, so part of their difference is one of structure. In HSE06's charge +5, +4, +3, +2 and +1 the stack has rebonded well beyond the defect, and an atom over 5 Å away has moved by over 1 Å. Its energy and levels include that rearrangement. In HSE06's charge +5, +4, +3, +2 and +1 the atoms that have moved or rebonded reach nearly or right across the cell, so that form may need its own periodic images. A cell of twice the area gave no check of it.", "HSE06": 1.02, "HISS": 1.6, "TASK": 0.21}, {"member": "2.4 Å into the amorphous In₃GaZn₂O₈ from interface 1, amorphous In₃GaZn₂O₈ under amorphous Al₂O₃ (at O253, which was bonded to two Ga and one Zn)", "note": "In HSE06 these atoms have left their sites in the clean stack, by up to 3.7 Å: in charge +5, N271, Zn53, O83 and O204; in charge +4, N271, Zn53 and O204; in charge +3, O204; in charge +2, Zn53; in charge +1, O83. The energies and levels of such a charge include that rearrangement. In charge +4 the atoms ended in different forms in HSE06 and r²SCAN, so part of their difference is one of structure. A cell of twice the area moves HSE06's energy of charge +4 by +0.27 eV and +3 by +0.25 eV, so the values aren't converged to better than that. In HSE06's charge +5 the atoms that have moved or rebonded reach nearly or right across the cell, so that form may need its own periodic images. ", "HSE06": 2.14, "HISS": 2.93, "TASK": 1.07, "r²SCAN": 1.23}, {"member": "1.2 Å into the amorphous In₃GaZn₂O₈ from interface 1, amorphous In₃GaZn₂O₈ under amorphous Al₂O₃ (at O84, which was bonded to one Ga, one In and one Zn)", "note": "In HSE06 these atoms have left their sites in the clean stack, by up to 2.0 Å: in charge +5 and +4, N271, Zn59 and O266; in charge +3, +2 and +1, N271. The energies and levels of such a charge include that rearrangement. In HSE06's charge +5 the stack has rebonded well beyond the defect, and an atom over 5 Å away has moved by over 1 Å. Its energy and levels include that rearrangement. A cell of twice the area moves HSE06's energy of charge +3 by -0.51 eV, so the values aren't converged to better than that. In a cell of twice the area, charge +1 relaxed to other bonds, which is part of its change there. In HSE06's charge +5 and +4 the atoms that have moved or rebonded reach nearly or right across the cell, so that form may need its own periodic images. ", "HSE06": 2.06, "TASK": 0.98, "r²SCAN": 1.24}, {"member": "0.1 Å into the amorphous In₃GaZn₂O₈ from interface 1, amorphous In₃GaZn₂O₈ under amorphous Al₂O₃ (at O83, which was bonded to one Al, one Ga and one In)", "note": "In HSE06 these two charges are never the lowest together. In HSE06 these atoms have left their sites in the clean stack, by up to 5.1 Å: in charge +5 and +2, N271; in charge +4 and +3, N271 and O117. The energies and levels of such a charge include that rearrangement. In charge +4 the atoms ended in different forms in HSE06 and r²SCAN, so part of their difference is one of structure. In HSE06's charge +5, +4, +3 and +2 the stack has rebonded well beyond the defect, and an atom over 5 Å away has moved by over 1 Å. Its energy and levels include that rearrangement. A cell of twice the area moves HSE06's energy of charge +4 by +0.74 eV, so the values aren't converged to better than that. In a cell of twice the area, charge +5 and +4 relaxed to other bonds, which is part of its change there. In HSE06 the far atoms' potential fits the model of charge +4 and +3 poorly, so its correction is less sure.", "HSE06": 1.62, "HISS": 2.32, "TASK": 0.7, "r²SCAN": 0.8}, {"member": "0.2 Å into the amorphous Al₂O₃ from interface 1, amorphous In₃GaZn₂O₈ under amorphous Al₂O₃ (at O134, which was bonded to three Al)", "note": "In HSE06 these two charges are never the lowest together. In HSE06 these atoms have left their sites in the clean stack, by up to 2.0 Å: in charge +5 and +4, N271 and Al149. The energies and levels of such a charge include that rearrangement. A cell of twice the area moves HSE06's energy of charge +3 by +0.18 eV and +2 by +0.20 eV, so the values aren't converged to better than that. In a cell of twice the area, charge +2 relaxed to other bonds, which is part of its change there. In HSE06's charge +5 the atoms that have moved or rebonded reach nearly or right across the cell, so that form may need its own periodic images. In HSE06 the far atoms' potential fits the model of charge +5 poorly, so its correction is less sure.", "HSE06": 1.41, "HISS": 2.1, "TASK": 0.41, "r²SCAN": 0.64}, {"member": "1.2 Å into the amorphous Al₂O₃ from interface 1, amorphous In₃GaZn₂O₈ under amorphous Al₂O₃ (at O113, which was bonded to three Al)", "note": "In HSE06 these two charges are never the lowest together. In HSE06 these atoms have left their sites in the clean stack, by up to 1.5 Å: in charge +5 and +2, O84. The energies and levels of such a charge include that rearrangement. In charge +5 the atoms ended in different forms in HSE06 and r²SCAN, so part of their difference is one of structure. In HSE06's charge +5, +4, +3 and +2 the atoms that have moved or rebonded reach nearly or right across the cell, so that form may need its own periodic images. ", "HSE06": 2.12, "HISS": 2.82, "TASK": 1.17}, {"member": "2.0 Å into the amorphous Al₂O₃ from interface 1, amorphous In₃GaZn₂O₈ under amorphous Al₂O₃ (at O115, which was bonded to two Al and one In)", "note": "In HSE06 these two charges are never the lowest together. In HSE06 the search found a lower electronic state for charge +3, whose energy is given without a relaxation of its own. In HSE06 these atoms have left their sites in the clean stack, by up to 2.0 Å: in charge +5, N271 and O226; in charge +4 and +3, O226; in charge +2 and +1, O216 and O226. The energies and levels of such a charge include that rearrangement. In HSE06's charge +5 the stack has rebonded well beyond the defect, and an atom over 5 Å away has moved by over 1 Å. Its energy and levels include that rearrangement. In HSE06's charge +5, +4, +3, +2 and +1 the atoms that have moved or rebonded reach nearly or right across the cell, so that form may need its own periodic images. ", "HSE06": 1.5, "HISS": 2.21, "TASK": 0.54, "r²SCAN": 0.72}, {"member": "5.3 Å into the amorphous Al₂O₃ from interface 1, amorphous In₃GaZn₂O₈ under amorphous Al₂O₃ (at O79, which was bonded to four Al)", "note": "In HSE06's charge +5 and +4 every held start rebonded, so that the defect left the site at which it was made, or spread into the glass. A level to a charge that stayed includes that rearrangement, which needn't be undone when the carrier returns. In HSE06 these atoms have left their sites in the clean stack, by up to 2.3 Å: in charge +3, O219. The energies and levels of such a charge include that rearrangement. A cell of twice the area moves HSE06's energy of charge +5 by -0.19 eV, +4 by -0.28 eV and +3 by -0.20 eV, so the values aren't converged to better than that. In a cell of twice the area, charge +5, +4 and +3 relaxed to other bonds, which is part of its change there.", "HSE06": 2.06, "HISS": 2.65, "TASK": 1.25, "r²SCAN": 1.26}]}, {"quantity": "the formation energy of charge +5, in eV, with atoms exchanged with their elements and the Fermi level at the valence edge of amorphous In₃GaZn₂O₈"}, {"quantity": "the formation energy of charge +4, in eV, with atoms exchanged with their elements and the Fermi level at the valence edge of amorphous In₃GaZn₂O₈"}, {"quantity": "the formation energy of charge +3, in eV, with atoms exchanged with their elements and the Fermi level at the valence edge of amorphous In₃GaZn₂O₈"}, {"quantity": "the formation energy of charge +2, in eV, with atoms exchanged with their elements and the Fermi level at the valence edge of amorphous In₃GaZn₂O₈"}, {"quantity": "the formation energy of charge +1, in eV, with atoms exchanged with their elements and the Fermi level at the valence edge of amorphous In₃GaZn₂O₈"}, {"quantity": "the formation energy of charge 0, in eV, with atoms exchanged with their elements"}, {"quantity": "the formation energy of charge −1, in eV, with atoms exchanged with their elements and the Fermi level at the valence edge of amorphous In₃GaZn₂O₈"}, {"quantity": "the level +2/0, in eV over the valence edge of amorphous In₃GaZn₂O₈", "methods_and_checks": ["Plane-wave PAW DFT, with waves that fade out about a cutoff of 510 eV and end at 561, the one k-point (¼, ¼, ¼) and 0.01 eV of Gaussian smearing. The meta-GGA r²SCAN and the screened hybrid HSE06 each relaxed all the atoms, at a fixed lattice. Each cell is a periodic stack of 200 to 350 atoms or so, and a charge's images are corrected for in a model of layered dielectrics. Each charge has the lowest form that a search found near that site with the charge kept at the defect. Where a level lies outside the stack's gap, one of its charges is only metastable, and may lie several eV over a form that gives its carrier to the bands. A layer's band edges are calculated apart, in the same functional on a k-mesh, and lined up by the potential at its inner atoms. They are the bulk material's, and lack a thin layer's confinement, though a monolayer's are those of the lone sheet. A crystal's have r²SCAN's shift from spin–orbit coupling, which nothing else has, and a glass's lie in the tails of its bands. Against 10 measured levels of dangling bonds at Si and SiC under SiO₂, HSE06 was 0.58 eV off on average (28% of the gap). That failed our check, as it did no better between like cases than predicting no change. On Si its +1/0 levels were on average 0.31 eV too low (28%), and its 0/−1 levels 0.13 eV too high (12%). Against 46 measured levels of main-group defects in bulk crystals, placed in the middle of such stacks' channels, HSE06 gave a value for 43, and was 0.13 eV off on average (7% of the gap). That missed our marks, but beat predicting no change between like cases. Against 24 measured levels of transition metals placed likewise, HSE06 was 0.18 eV off on average (13% of the gap). That passed our check. Against 9 measured levels in insulators, which are less surely assigned, HSE06 gave a value for 7, and was 0.54 eV off on average (8% of the insulator's calculated gap), mostly too low. That missed our marks, but beat predicting no change between like cases. Against 36 measured valence offsets at insulators, HSE06 was 0.73 eV off on average (36% of their size), mostly too low. That missed our marks, but beat predicting no change between like cases. HSE06's isotropic hyperfine couplings were a median of 22% from 9 measured ones. That missed our marks, but beat predicting no change between like cases."], "members": [{"member": "2.4 Å into the amorphous In₃GaZn₂O₈ from interface 1, amorphous In₃GaZn₂O₈ under amorphous Al₂O₃ (at O253, which was bonded to two Ga and one Zn)", "note": "In HSE06 these atoms have left their sites in the clean stack, by up to 3.7 Å: in charge +5, N271, Zn53, O83 and O204; in charge +4, N271, Zn53 and O204; in charge +3, O204; in charge +2, Zn53; in charge +1, O83. The energies and levels of such a charge include that rearrangement. In charge +4 the atoms ended in different forms in HSE06 and r²SCAN, so part of their difference is one of structure. A cell of twice the area moves HSE06's energy of charge +4 by +0.27 eV and +3 by +0.25 eV, so the values aren't converged to better than that. In HSE06's charge +5 the atoms that have moved or rebonded reach nearly or right across the cell, so that form may need its own periodic images. ", "HSE06": 1.69, "HISS": 2.08, "r²SCAN": 0.74}, {"member": "1.2 Å into the amorphous In₃GaZn₂O₈ from interface 1, amorphous In₃GaZn₂O₈ under amorphous Al₂O₃ (at O84, which was bonded to one Ga, one In and one Zn)", "note": "In HSE06 these atoms have left their sites in the clean stack, by up to 2.0 Å: in charge +5 and +4, N271, Zn59 and O266; in charge +3, +2 and +1, N271. The energies and levels of such a charge include that rearrangement. In HSE06's charge +5 the stack has rebonded well beyond the defect, and an atom over 5 Å away has moved by over 1 Å. Its energy and levels include that rearrangement. A cell of twice the area moves HSE06's energy of charge +3 by -0.51 eV, so the values aren't converged to better than that. In a cell of twice the area, charge +1 relaxed to other bonds, which is part of its change there. In HSE06's charge +5 and +4 the atoms that have moved or rebonded reach nearly or right across the cell, so that form may need its own periodic images. ", "HSE06": 1.96, "HISS": 2.46, "TASK": 0.7}]}, {"quantity": "the level +4/+2, in eV over the valence edge of amorphous In₃GaZn₂O₈", "methods_and_checks": ["Plane-wave PAW DFT, with waves that fade out about a cutoff of 510 eV and end at 561, the one k-point (¼, ¼, ¼) and 0.01 eV of Gaussian smearing. The meta-GGA r²SCAN and the screened hybrid HSE06 each relaxed all the atoms, at a fixed lattice. Each cell is a periodic stack of 200 to 350 atoms or so, and a charge's images are corrected for in a model of layered dielectrics. Each charge has the lowest form that a search found near that site with the charge kept at the defect. Where a level lies outside the stack's gap, one of its charges is only metastable, and may lie several eV over a form that gives its carrier to the bands. A layer's band edges are calculated apart, in the same functional on a k-mesh, and lined up by the potential at its inner atoms. They are the bulk material's, and lack a thin layer's confinement, though a monolayer's are those of the lone sheet. A crystal's have r²SCAN's shift from spin–orbit coupling, which nothing else has, and a glass's lie in the tails of its bands. Against 10 measured levels of dangling bonds at Si and SiC under SiO₂, HSE06 was 0.58 eV off on average (28% of the gap). That failed our check, as it did no better between like cases than predicting no change. On Si its +1/0 levels were on average 0.31 eV too low (28%), and its 0/−1 levels 0.13 eV too high (12%). Against 46 measured levels of main-group defects in bulk crystals, placed in the middle of such stacks' channels, HSE06 gave a value for 43, and was 0.13 eV off on average (7% of the gap). That missed our marks, but beat predicting no change between like cases. Against 24 measured levels of transition metals placed likewise, HSE06 was 0.18 eV off on average (13% of the gap). That passed our check. Against 9 measured levels in insulators, which are less surely assigned, HSE06 gave a value for 7, and was 0.54 eV off on average (8% of the insulator's calculated gap), mostly too low. That missed our marks, but beat predicting no change between like cases. Against 36 measured valence offsets at insulators, HSE06 was 0.73 eV off on average (36% of their size), mostly too low. That missed our marks, but beat predicting no change between like cases. HSE06's isotropic hyperfine couplings were a median of 22% from 9 measured ones. That missed our marks, but beat predicting no change between like cases."], "members": [{"member": "1.2 Å into the amorphous In₃GaZn₂O₈ from interface 1, amorphous In₃GaZn₂O₈ under amorphous Al₂O₃ (at O84, which was bonded to one Ga, one In and one Zn)", "note": "In HSE06 these atoms have left their sites in the clean stack, by up to 2.0 Å: in charge +5 and +4, N271, Zn59 and O266; in charge +3, +2 and +1, N271. The energies and levels of such a charge include that rearrangement. In HSE06's charge +5 the stack has rebonded well beyond the defect, and an atom over 5 Å away has moved by over 1 Å. Its energy and levels include that rearrangement. A cell of twice the area moves HSE06's energy of charge +3 by -0.51 eV, so the values aren't converged to better than that. In a cell of twice the area, charge +1 relaxed to other bonds, which is part of its change there. In HSE06's charge +5 and +4 the atoms that have moved or rebonded reach nearly or right across the cell, so that form may need its own periodic images. ", "HSE06": 0.9, "HISS": 1.34, "TASK": -0.08}, {"member": "0.2 Å into the amorphous Al₂O₃ from interface 1, amorphous In₃GaZn₂O₈ under amorphous Al₂O₃ (at O134, which was bonded to three Al)", "note": "In HSE06 these atoms have left their sites in the clean stack, by up to 2.0 Å: in charge +5 and +4, N271 and Al149. The energies and levels of such a charge include that rearrangement. A cell of twice the area moves HSE06's energy of charge +3 by +0.18 eV and +2 by +0.20 eV, so the values aren't converged to better than that. In a cell of twice the area, charge +2 relaxed to other bonds, which is part of its change there. In HSE06's charge +5 the atoms that have moved or rebonded reach nearly or right across the cell, so that form may need its own periodic images. In HSE06 the far atoms' potential fits the model of charge +5 poorly, so its correction is less sure.", "HSE06": 1.29, "TASK": 0.07, "r²SCAN": 0.28}]}, {"quantity": "the level +1/−1, in eV over the valence edge of amorphous In₃GaZn₂O₈", "methods_and_checks": ["Plane-wave PAW DFT, with waves that fade out about a cutoff of 510 eV and end at 561, the one k-point (¼, ¼, ¼) and 0.01 eV of Gaussian smearing. The meta-GGA r²SCAN and the screened hybrid HSE06 each relaxed all the atoms, at a fixed lattice. Each cell is a periodic stack of 200 to 350 atoms or so, and a charge's images are corrected for in a model of layered dielectrics. Each charge has the lowest form that a search found near that site with the charge kept at the defect. Where a level lies outside the stack's gap, one of its charges is only metastable, and may lie several eV over a form that gives its carrier to the bands. A layer's band edges are calculated apart, in the same functional on a k-mesh, and lined up by the potential at its inner atoms. They are the bulk material's, and lack a thin layer's confinement, though a monolayer's are those of the lone sheet. A crystal's have r²SCAN's shift from spin–orbit coupling, which nothing else has, and a glass's lie in the tails of its bands. Against 10 measured levels of dangling bonds at Si and SiC under SiO₂, HSE06 was 0.58 eV off on average (28% of the gap). That failed our check, as it did no better between like cases than predicting no change. On Si its +1/0 levels were on average 0.31 eV too low (28%), and its 0/−1 levels 0.13 eV too high (12%). Against 46 measured levels of main-group defects in bulk crystals, placed in the middle of such stacks' channels, HSE06 gave a value for 43, and was 0.13 eV off on average (7% of the gap). That missed our marks, but beat predicting no change between like cases. Against 24 measured levels of transition metals placed likewise, HSE06 was 0.18 eV off on average (13% of the gap). That passed our check. Against 9 measured levels in insulators, which are less surely assigned, HSE06 gave a value for 7, and was 0.54 eV off on average (8% of the insulator's calculated gap), mostly too low. That missed our marks, but beat predicting no change between like cases. Against 36 measured valence offsets at insulators, HSE06 was 0.73 eV off on average (36% of their size), mostly too low. That missed our marks, but beat predicting no change between like cases. HSE06's isotropic hyperfine couplings were a median of 22% from 9 measured ones. That missed our marks, but beat predicting no change between like cases."], "members": [{"member": "0.2 Å into the amorphous Al₂O₃ from interface 1, amorphous In₃GaZn₂O₈ under amorphous Al₂O₃ (at O134, which was bonded to three Al)", "note": "In HSE06 these atoms have left their sites in the clean stack, by up to 2.0 Å: in charge +5 and +4, N271 and Al149. The energies and levels of such a charge include that rearrangement. A cell of twice the area moves HSE06's energy of charge +3 by +0.18 eV and +2 by +0.20 eV, so the values aren't converged to better than that. In a cell of twice the area, charge +2 relaxed to other bonds, which is part of its change there. In HSE06's charge +5 the atoms that have moved or rebonded reach nearly or right across the cell, so that form may need its own periodic images. In HSE06 the far atoms' potential fits the model of charge +5 poorly, so its correction is less sure.", "HSE06": 1.53, "HISS": 2.0, "TASK": 0.53, "r²SCAN": 0.64}, {"member": "1.2 Å into the amorphous Al₂O₃ from interface 1, amorphous In₃GaZn₂O₈ under amorphous Al₂O₃ (at O113, which was bonded to three Al)", "note": "In HSE06 these atoms have left their sites in the clean stack, by up to 1.5 Å: in charge +5 and +2, O84. The energies and levels of such a charge include that rearrangement. In charge +5 the atoms ended in different forms in HSE06 and r²SCAN, so part of their difference is one of structure. In HSE06's charge +5, +4, +3 and +2 the atoms that have moved or rebonded reach nearly or right across the cell, so that form may need its own periodic images. ", "HSE06": 2.26, "HISS": 2.8, "TASK": 1.12, "r²SCAN": 1.27}], "agreement": {"margin": 0.05, "HISS against HSE06": {"on_each_member's_sign": {"agree": 2, "disagree": 0}, "on_each_pair's_order": {"agree": 1, "disagree": 0}, "mean_difference": 0.505, "mean_absolute_difference_as_percent_of_the_mean_size": 26.6, "mean_absolute_difference_in_changes_between_members_as_percent_of_their_mean_size": 9.6}, "TASK against HSE06": {"on_each_member's_sign": {"agree": 2, "disagree": 0}, "on_each_pair's_order": {"agree": 1, "disagree": 0}, "mean_difference": -1.07, "mean_absolute_difference_as_percent_of_the_mean_size": 56.5, "mean_absolute_difference_in_changes_between_members_as_percent_of_their_mean_size": 19.2}, "r²SCAN against HSE06": {"on_each_member's_sign": {"agree": 2, "disagree": 0}, "on_each_pair's_order": {"agree": 1, "disagree": 0}, "mean_difference": -0.94, "mean_absolute_difference_as_percent_of_the_mean_size": 49.6, "mean_absolute_difference_in_changes_between_members_as_percent_of_their_mean_size": 13.7}}}]}